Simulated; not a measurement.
{"property": "migration barrier, by several methods", "host": "AlN", "host_structure": "wurtzite", "defect": "interstitial B", "charge": 3, "unpaired_electrons": 0, "definition": "The highest point of the lowest path that was found on which the guest can travel without end in at least one direction, counted from the defect's lowest form (a form is a relaxed local minimum), at a fixed charge and spin. As for diffusion in equilibrium, the path needn't pass through that form, though a guest that starts there has to get out of it first. The guest may take a host atom's site while that atom stays beside it (within 3.3 Å for the lowest form, unless the path has a lower one, and about 4.7 Å on the way, or 0.3 Å more in the larger cell). It leaves out the energy to form the defect, and any trapping at others. That path is r²SCAN's, for travel within the (0 0 1) plane. A rough first look in r²SCAN tried the charges +3, +1 and −1. This one was taken as the lowest of those over part of the gap. It needn't be the stable one at a given Fermi level.", "in_every_method": "The structures are r²SCAN's, in fixed supercells on the host's r²SCAN lattice, and the other methods' values are at those. A method shares the doubts of those that it builds on. There is no zero-point, thermal or spin–orbit term, and the two functionals have no added dispersion term. The values are for supercells with no spin polarisation, and a state with opposite moments on two parts of the defect can be lower. A charged cell has a uniform background, and no correction, which would nearly cancel in a barrier.", "check_against_measurements": "Only the two functionals were set against measurements of anything like this defect. The search can miss a lower form or path, which no later method would mend, and a measured barrier can include trapping or be along a harder direction.", "methods": [{"method": "r²SCAN", "program": "dft", "how": "Plane-wave PAW DFT, on the host's r²SCAN lattice, with the supercell fixed and all atoms free. Forms were relaxed from many starts and joined by climbing-image elastic bands, in r²SCAN at 420 eV, in 96 sites with one mean-value k-point. The search then went on from its low forms and hops in 300 sites with the Γ point. In all it took 152 relaxations and 130 bands in r²SCAN. r²SCAN's barrier is from single points on the deciding structures, at 520 eV with one mean-value k-point. Those runs were made earlier, and aren't among the times below.", "known_error": "It missed 10 loosely measured barriers of interstitials, most in nitrides, by 0.43 eV on average (at worst 1.15 too low).", "barrier_eV": 1.07}, {"method": "HSE06", "program": "dft", "how": "r²SCAN's value, plus the change from r²SCAN to HSE06 in self-consistent single points, in 96 sites at 520 eV with one mean-value k-point.", "known_error": "With its own structures it did about as well as r²SCAN on those.", "barrier_eV": 1.13}, {"method": "RPA+ on r²SCAN's orbitals", "program": "dft", "how": "r²SCAN's value, plus the change from r²SCAN to exact exchange with random-phase correlation and a local short-range correction, evaluated once on r²SCAN's orbitals. That is for the whole cell of 96 sites at 500 eV, without the cores' correlation, at the one k-point (½, ½, 0).", "known_error": "It wasn't checked on this sort of defect, and was no nearer than r²SCAN to other guests' measured barriers. Another k-point moved its change by up to 0.24 eV in a test with a small gap, and by 0.03 or less in four others.", "barrier_eV": 1.17, "each_run_with_its_scf": ["7.8 minutes on 32 vCPUs, with 16 GiB", "7.4 minutes on 32 vCPUs, with 16 GiB"]}, {"method": "RPA+ on HSE06's orbitals", "program": "dft", "how": "HSE06's value, plus the change from HSE06 to exact exchange with random-phase correlation and a local short-range correction, evaluated once on HSE06's orbitals. That is for the whole cell of 96 sites at 500 eV, without the cores' correlation, at the one k-point (½, ½, 0).", "known_error": "It wasn't checked on this sort of defect, and was no nearer than r²SCAN to other guests' measured barriers. Other k-points moved its change by up to 0.05 eV in five hops in Si and Ge.", "barrier_eV": 1.17, "each_run_with_its_scf": ["9.1 minutes on 32 vCPUs, with 23 GiB", "10.8 minutes on 32 vCPUs, with 23 GiB"]}, {"method": "CCSD(T) embedded in RPA+", "program": "dft", "how": "The value in RPA+ on HSE06's orbitals, plus the change when coupled cluster with singles, doubles and perturbative triples replaces it for 72 electrons on and around 1 B, 2 Al and 9 N, in the same cell and at the same k-point. It keeps about 8 to 11 virtual natural orbitals for each occupied one, with an MP2 correction for more. The rest of the crystal stays in RPA+.", "known_error": "It wasn't checked on this sort of defect, and was no nearer than r²SCAN to other guests' measured barriers. A larger region or more virtual orbitals moved it by up to 0.03 eV in five simple closed-shell hops.", "barrier_eV": 1.19, "each_run_with_its_scf_and_rpa": ["48.0 minutes on 32 vCPUs, with 42 GiB", "53.5 minutes on 32 vCPUs, with 42 GiB"]}], "warnings_in_those_runs": {"correlation_precision": "With these settings, the correlated method runs partly below double precision."}, "structures": {"about": "r²SCAN's places in the smaller cell, in Å, of the atoms near the change, at the minimum and then at the saddle, where like atoms are paired by nearness. The saddle needn't lie beside the minimum, so the arrows needn't show a single hop, and an atom's periodic image may be nearer to the guest than the place that is shown. A star marks CCSD(T)'s region.", "unit_cell_ang": [[3.107, 0.0, 0.0], [-1.553, 2.69, 0.0], [0.0, 0.0, 4.978]], "supercell_ang": [[0.0, 0.0, 9.957], [0.0, 10.762, 0.0], [-9.32, 5.381, 0.0]], "atoms": ["B* 0.00 0.00 0.00 → 0.18 1.19 -1.02", "Al* 0.00 1.79 -1.92 → 0.06 1.96 -2.92", "Al* 1.57 0.91 -4.28 → 1.61 0.86 -4.99", "N* 0.00 1.49 0.11 → 0.01 1.66 0.27", "N* 1.57 0.90 -2.38 → 1.29 0.98 -1.92", "N* 1.29 -0.75 0.11 → 1.56 -0.92 0.22", "N* -1.29 -0.75 0.11 → -1.56 -0.92 0.15", "N* 0.00 3.58 -2.33 → 0.00 3.71 -2.53", "N* 3.12 1.80 -4.83 → 3.13 1.83 -4.87", "N* 1.56 -0.90 -4.82 → 1.54 -0.95 -4.86", "N* 0.00 1.79 -4.82 → -0.01 1.83 -4.77", "N* -1.57 0.90 -2.38 → -1.37 0.95 -2.24", "N 1.57 0.91 -7.28 → 1.55 0.89 -7.10", "Al 1.74 1.00 0.86 → 1.66 0.82 0.91", "Al 0.00 -2.01 0.86 → -0.02 -1.84 0.74", "Al -1.74 1.00 0.86 → -1.65 0.82 0.81", "Al 0.00 3.60 -4.25 → -0.01 3.87 -4.43", "Al -1.57 0.91 -4.28 → -1.66 0.82 -4.36", "Al 1.56 -0.90 -6.70 → 1.54 -1.05 -6.77", "Al 3.15 1.82 -6.70 → 3.22 1.87 -6.78", "Al 1.55 -0.90 -1.92 → 1.54 -0.97 -1.68", "Al -1.55 -0.90 -1.91 → -1.55 -0.94 -1.74", "Al 0.00 1.80 -6.70 → -0.09 1.84 -6.78", "Al 0.00 3.63 0.74 → 0.00 3.61 0.72", "N 0.00 -1.81 -2.37 → 0.00 -1.80 -2.34", "Al 3.13 1.80 -1.79 → 3.08 1.82 -1.65", "Al 4.67 0.90 -4.25 → 4.64 0.90 -4.23", "Al 3.11 3.59 -4.25 → 3.11 3.61 -4.25", "Al 1.56 4.48 -1.78 → 1.55 4.51 -1.79", "Al -1.57 4.48 -1.78 → -1.56 4.50 -1.80", "Al 3.12 -1.80 -4.25 → 3.11 -1.79 -4.24", "Al -3.13 1.80 -1.79 → -3.08 1.82 -1.73", "Al 0.00 -1.82 -4.28 → -0.01 -1.82 -4.23", "N 3.17 1.83 0.12 → 3.10 1.77 0.24", "N -1.58 0.91 2.68 → -1.58 0.88 2.69", "N 0.00 -1.82 2.68 → -0.03 -1.83 2.63"]}, "run_times": ["r²SCAN single point, in the DFT code, 2 runs (97 atoms): 8 s each on 16 vCPUs (AMD EPYC).", "HSE06 single point, in the DFT code, 2 runs (97 atoms): 25 to 26 s each on 16 vCPUs (AMD EPYC).", "RPA+ single point on r²SCAN's orbitals, in the DFT code, 2 runs (97 atoms): 448 to 469 s each on 32 vCPUs (AMD EPYC).", "RPA+ single point on HSE06's orbitals, in the DFT code, 2 runs (97 atoms): 547 to 647 s each on 32 vCPUs (AMD EPYC).", "CCSD(T) within RPA+ single point on HSE06's orbitals, in the DFT code, 2 runs (97 atoms): 2,879 to 3,216 s each on 32 vCPUs (AMD EPYC)."]}